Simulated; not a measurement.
{"formula": "CuS", "space_group": "P6_3/mmc", "property": "a calculation that gave no result", "of": "the optical frequencies, with the atoms that move in each", "method": {"name": "lattice dynamics at Γ, starting from the crystal as relaxed in PBE0", "program": "our DFT code", "in_general": "The harmonic frequencies at the zone centre of the primitive cell are calculated in the ground state's own method and magnetic order, for a metal or an insulator. They leave out the longitudinal shift, anharmonicity and the rest of the zone, so they can't show that a crystal is stable. Against 15 or more crystals' measurements, r²SCAN's and HSE06's highest frequency was typically 2 or 3% off, more if soft. Our DFT code gives the force constants, or VASP the forces on displaced atoms, from which our own scripts take them. The scripts impose the crystal's symmetry and the acoustic sum rule, and find the modes."}, "notes": ["Its times may leave out other runs that it had begun."], "structure": {"cell": {"a": 3.803, "c": 16.422}, "sites": [["Cu", "2c", "1/3", "2/3", 0.25], ["Cu", "4f", "1/3", "2/3", 0.6064], ["S", "2d", "1/3", "2/3", 0.75], ["S", "4e", 0, 0, 0.0627]], "relaxed_in": "PBE0", "starting_structure": "a measured one from the Crystallography Open Database"}, "notes_on_the_results": {"notes": ["It was stopped before it finished."]}, "run_times": {"this_calculation": ["Our DFT code, PBE0 finite-difference Γ-point phonons with their ground state, unfinished (12 atoms, 507 k-points): 10 h on 32 vCPUs (AMD EPYC)."]}}